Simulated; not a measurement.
{"material": "amorphous Sn₄₇Zn₄₀In₁₃ oxide", "nominal_atomic_percent": {"In": 5.13, "O": 60.55, "Sn": 18.54, "Zn": 15.78}, "how_its_cells_were_made": "The learned potential PET-MAD-S 1.6 cooled 6 melts of about 100 atoms (starting temperature 3100 to 3800 K) at 69 to 650 K/ps, with its pressure corrected to DFT's, to 45% of their starting temperature, and then to 300 K in a few ps. VASP, in r²SCAN+rVV10 without spin, then relaxed each glass's atoms and volume at 0 K. Springs kept the hot anions from pairing. So fast a quench leaves more disorder than a real glass has, and the composition may really crystallise or unmix.", "cell": "Number 5 of 6. One cell's values scatter about the glass's.", "atoms_in_the_cell": {"In": 6, "O": 60, "Sn": 18, "Zn": 15}, "structure": {"method": "A learned potential's quench, last relaxed in r²SCAN+rVV10 by our DFT code.", "cubic_cell_side_angstrom": 10.713, "positions_angstrom": {"In": [[5.23, 8.39, 0.8], [2.67, 8.68, 3.19], [10.5, 4.86, 9.21], [7.47, 6.47, 9.02], [9.72, 10.47, 0.43], [3.12, 6.06, 9.28]], "O": [[7.35, 8.18, 7.76], [3.58, 7.49, 10.65], [8.15, 1.14, 1.07], [9.55, 6.8, 9.54], [4.22, 7.29, 2.51], [9.13, 8.44, 4.47], [6.79, 5.98, 3.95], [5.29, 3.11, 3.09], [6.62, 0.46, 3.63], [7.19, 2.89, 5.91], [9.83, 3.66, 0.47], [9.03, 9.07, 1.79], [9.5, 5.88, 4.88], [6.9, 1.35, 9.16], [0.97, 3.08, 8.8], [9.86, 2.88, 6.52], [2.46, 1.87, 3.07], [4.6, 9.82, 7.35], [9.8, 1.45, 9.59], [6.99, 0.24, 6.65], [0.74, 10.28, 8.52], [7.43, 5.76, 6.83], [8.38, 4.23, 8.97], [5.44, 5.73, 8.93], [3.18, 10.6, 9.64], [9.36, 0.47, 4.02], [4.49, 2.45, 8.51], [5.86, 9.83, 10.05], [3.11, 5.12, 7.43], [6.6, 8.46, 2.49], [3.26, 9.7, 1.51], [0.42, 0.92, 1.47], [1.99, 3.51, 5.66], [7.9, 3.25, 3.2], [2.15, 1.27, 7.21], [4.33, 9.24, 4.29], [6.73, 6.79, 0.29], [4.96, 4.15, 5.73], [10.63, 3.56, 3.64], [10.06, 8.16, 6.82], [4.94, 1.48, 1.07], [4.34, 6.69, 5.51], [0.71, 8.91, 3.77], [1.4, 6.15, 4.98], [6.84, 3.47, 0.62], [2.55, 2.37, 0.42], [9.58, 6.24, 2.04], [8.84, 9.57, 9.45], [6.74, 8.64, 5.17], [1.83, 9.09, 6.13], [9.68, 0.24, 6.72], [0.44, 8.79, 0.04], [4.57, 1.37, 5.48], [1.36, 5.58, 10.39], [0.13, 5.48, 7.26], [1.83, 7.85, 8.49], [1.07, 0.73, 4.88], [3.08, 4.72, 3.19], [1.45, 7.04, 2.25], [3.99, 4.7, 0.62]], "Sn": [[0.14, 4.41, 5.57], [6.5, 4.08, 4.39], [3.59, 3.2, 1.95], [7.99, 9.75, 3.33], [8.25, 2.59, 10.23], [6.66, 1.95, 2.14], [0.17, 1.45, 7.83], [10.64, 7.03, 3.61], [7.18, 10.07, 8.47], [5.41, 10.31, 5.56], [10.49, 8.51, 8.82], [0.34, 1.64, 3.32], [8.27, 7.39, 6.01], [0.04, 9.8, 5.46], [5.47, 7.5, 4.02], [2.64, 10.02, 7.74], [4.88, 0.99, 9.84], [3.18, 5.05, 5.16]], "Zn": [[8.43, 1.36, 5.63], [2.74, 1.67, 5.17], [5.47, 2.4, 6.86], [2.36, 8.99, 10.58], [8.26, 3.97, 7.1], [1.31, 7.09, 6.74], [0.28, 6.89, 0.63], [2.74, 3.16, 7.92], [9.29, 4.27, 2.26], [2.99, 6.05, 1.61], [5.23, 5.68, 7.04], [2.52, 0.67, 1.34], [5.78, 4.97, 0.06], [8.07, 7.35, 1.51], [0.71, 2.59, 0.07]]}}, "density": {"method": "The volume that VASP's r²SCAN+rVV10 gave after the learned potential's quench.", "known_error": "It was 4% from the measured density (root mean square) in 45 oxide glasses and dense films.", "g_per_cm3": 6.44}, "thermal_conductivity": {"method": "Calculated by the harmonic theory of Allen and Feldman, in r²SCAN+rVV10 without spin, by our plane-wave PAW DFT code. That relaxed the cell's atoms again at its volume, to 0.003 eV/Å, and found its force constants by perturbation theory, at 500 eV and Γ. They were interpolated to 4×4×4 wavevectors, with the long-ranged forces of the Born charges. A mode's diffusivity sums its couplings to the others by the heat flux, and we gave that sum's delta function a Gaussian's standard deviation of 1 meV, which is four spacings of the lower half of the modes. The modes have Bose–Einstein statistics, and the structure is frozen at every temperature. Anharmonicity, the long free paths of sound waves, any electrons' heat and a film's interfaces are left out.", "known_error": "It usually reads low, and it failed its check on films. For about 55 bulk oxide glasses at room temperature, it gave a median 0.8 of the measured value, and 0.65 to 1.1 for eight in ten. About a quarter of those were measured as diffusivities, which we multiplied by our own heat capacities. For 19 oxide and nitride films the median was 0.8 too, but that range was 0.5 to 1.6, and it predicted the changes between one laboratory's films no better than assuming none. In–Zn and In–Ga–Zn oxides read 0.45 to 0.75, and no oxide of Hf or Zr could be checked. Other temperatures are nearly unchecked, and the cold values can be much lower still, as Si₃N₄'s was at 100 K.", "at_300_k_w_per_m_k": 0.787, "along_x_y_and_z_at_300_k_w_per_m_k": [0.784, 0.791, 0.786], "by_temperature_w_per_m_k": {"100 K": 0.43, "150 K": 0.572, "200 K": 0.671, "250 K": 0.739, "300 K": 0.787, "400 K": 0.845, "500 K": 0.876, "600 K": 0.895}}, "dielectric_response": {"method": "Perturbation theory in r²SCAN+rVV10 by our DFT code, on a shifted 2×2×2 mesh, with the ions' part from the harmonic modes at Γ. One soft mode can dominate that part in a cell.", "known_error": "These weren't themselves checked against measurements. In 356 oxide cells both constants were a median 2% above those of a method in VASP, whose static constant erred by about 25% against measured oxides. That one was 1.6 to 1.8 times too high for five of nine films with much La or Zr, and only 0.4 to 0.6 of the four highest measured constants, those of Nb₂O₅, SrTa₂O₆, LaLuO₃ and a bismuth borate.", "electronic_dielectric_constant": 4.37, "static_dielectric_constant": 15.6, "mean_born_charges_e": {"In": 3.36, "O": -2.1, "Sn": 4.05, "Zn": 2.19}}, "notes_on_the_results": {"remarks": ["2 of the 6 melts showed Bragg peaks at first, and ended amorphous only when cooled again, faster."]}, "run_times": ["r²SCAN+rVV10 relaxation, perturbation theory with a field and Allen–Feldman sums in our DFT code (99 atoms): 687 s on 16 vCPUs (AMD EPYC)."]}